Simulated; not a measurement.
{"formula": "CaLa2Al9", "space_group": "R-3m", "property": "relaxed structure and formation energy", "method": {"name": "r²SCAN", "program": "dft", "known_error": "On alloys and other crystals with few anions or none in our tests, it missed measured formation enthalpies by 0.05 eV per atom and volumes by 1.5% on average. Its competing phases and elements may have used any of our builds. Put on one zero, their energies agreed within 0.13 meV per atom in nine of ten, but about one magnetic run in fifty ended in another state."}, "notes": ["A learned potential took the relaxation's first steps, and DFT finished it. No distortion of lower symmetry was looked for, except any that an order of spins or orbitals brings, so the crystal may be unstable against one.", "The hull is built from a list of measured and predicted phases of these elements, in the same method. Most of those were relaxed by a learned potential and then loosely by DFT, which in a few left the potential's cell as it was.", "The states at the Fermi level are averaged over about 0.1 eV.", "A label such as Al1 counts that element's sites, in the structure's order.", "The formation energy is relative to fcc Ca, double hcp La and fcc Al.", "Our list of phases has no other structure of this formula, so none was compared."], "structure": {"cell": {"a": 5.736, "c": 26.558}, "sites": [["Ca", "3a", 0, 0, 0], ["La", "6c", 0, 0, 0.1424], ["Al", "3b", 0, 0, 0.5], ["Al", "6c", 0, 0, 0.3356], ["Al", "18h", 0.163, 0.837, 0.2518]], "relaxed_in": "r²SCAN", "before_relaxation": {"source": "a calculated one from the Alexandria database", "space_group": "R-3m", "cell": {"a": 5.768, "c": 26.538}, "sites": [["Ca", "3a", 0, 0, 0], ["La", "6c", 0, 0, 0.1418], ["Al", "3b", 0, 0, 0.5], ["Al", "6c", 0, 0, 0.3356], ["Al", "18h", 0.1624, 0.8376, 0.2515]]}}, "values": {"formation_energy_eV_per_atom": -0.346, "energy_above_hull_meV_per_atom": 66, "cohesive_energy_eV_per_atom": 3.87, "band_gap_eV": 0.0, "states_at_fermi_level_per_eV_per_atom": 0.51, "unenhanced_sommerfeld_coefficient_mJ_per_K2_per_mol_of_atoms": 1.21, "density_g_per_cm3": 3.69, "volume_Å3_per_atom": 21.02, "magnetic_order": "none", "dimensions_of_bonding": 3, "is_polar": false, "nearest_neighbours_Å": {"Al–Al": 2.7, "La–Al": 3.29, "Ca–Al": 3.31}, "neighbours": {"Ca": "18 Al (6 at 3.31 and 12 at 3.59 Å) and 2 La at 3.78 Å", "La": "12 Al (6 at 3.29, 3 at 3.33 and 3 at 3.37 Å), 3 La at 3.55 Å and 1 Ca at 3.78 Å", "Al1": "6 Al at 2.83 Å and 6 La at 3.37 Å [icosahedron]", "Al2": "9 Al (3 at 2.70, 3 at 2.75 and 3 at 3.31 Å) and 3 Ca at 3.31 Å", "Al3": "7 Al at 2.70 to 2.93 Å, 3 La (2 at 3.29 and 1 at 3.33 Å) and 2 Ca at 3.59 Å [icosahedron]"}, "lowest_mixture_of_other_formulas": [{"formula": "La3Al11", "space_group": "Immm", "share_of_atoms": 0.583, "formation_energy_eV_per_atom": -0.414, "structure_is_from": "the Materials Project"}, {"formula": "CaAl2", "space_group": "Fd-3m", "share_of_atoms": 0.25, "formation_energy_eV_per_atom": -0.363, "structure_is_from": "the Materials Project"}, {"formula": "LaAl3", "space_group": "P6_3/mmc", "share_of_atoms": 0.167, "formation_energy_eV_per_atom": -0.481, "structure_is_from": "the Materials Project"}], "energy_above_that_mixture_meV_per_atom": 66}, "notes_on_the_results": {"notes": ["No lower state came from starting with parallel or opposed spins."]}, "run_times": {"relaxation_and_ground_state": ["The learned potential PET-MAD, first guess at the structure, which DFT may not use (12 atoms): 15 s on 4 vCPUs (Intel Xeon).", "r²SCAN single point, 7 runs (12 atoms): from 8 s (196 k-points, light settings) to 21 s (196 k-points, spin-polarised, light settings) on 4 vCPUs (AMD EPYC), summing to 93 s.", "r²SCAN single point, 4 runs (24 atoms, spin-polarised, light settings): from 7 s (98 k-points) to 12 s (100 k-points) on 16 vCPUs (AMD EPYC), summing to 40 s.", "r²SCAN relaxation (12 atoms, 196 k-points, 6 steps): 5 s on 16 vCPUs (AMD EPYC).", "r²SCAN single point with band energies (12 atoms, 196 k-points, bands at 98 k-points): 13 s on 16 vCPUs (AMD EPYC).", "Together these used 23 vCPU-minutes."]}}